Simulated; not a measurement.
{"material": "ZrO2 with Sc on 3.12% of the cation sites and V on 3.12% of the cation sites, stress-free", "series": ["ZrO2 with 1 Sc on cation sites and 1 X on cation sites, in a cell of 32 formula units, stress-free: the element X changes", "Fluorite oxides with 1 Sc on cation sites and 1 V on cation sites, in a cell of 32 formula units, stress-free: the host changes", "ZrO2 with 1 X on cation sites and 1 V on cation sites, in a cell of 32 formula units, stress-free: the element X changes", "ZrO2 with n Sc on cation sites and n V on cation sites, in a cell of 32 formula units, stress-free: the number n changes"], "method": "Plane-wave PAW DFT in our DFT code, with static nuclei, in a neutral periodic cell of 32 formula units, Zr30ScVO64. Structures were searched with the learned potential PET-MAD, which also proposed the steps, and relaxed on r²SCAN+rVV10's forces at the k-point (¼, ¼, ¼). Values in r²SCAN, PBEsol and LDA are each relaxed again in that functional, on its own lattice, and HSE06's are single points on the r²SCAN+rVV10 structures. Energies, gaps and charges are taken on four k-points that include Γ, after a search for lower electronic states, which also tries spin in the main method, and in the others if the gap is narrow. A gap is between the last filled and the first empty level there, a defect's included. The smooth cutoff is centred at 570 eV, or 510 eV in HSE06. The cell's edges are free and its angles held, but for the monoclinic phase's own. The polar phase's long axis is a, its polar and spacer layers alternate along b, and its polar axis is c. Space groups are those of the pure oxides. Each phase was tested for a plateau by relaxing its atoms further, towards 0.001 eV/Å, and then its cell if they moved, and any fall of over 0.5 meV per formula unit was kept. The cations are in one fixed quasi-random arrangement. Coordinations are Hoppe's effective ones, with their weighted bond lengths. The search for the tetragonal phase leans against forms in which Hf and Zr lose their eighth bond, and of two searches for a sevenfold phase, one that keeps it whole is preferred to one that half collapses. Two cells' levels are lined up by the mean electrostatic potential at their O atoms. There is no vibrational, surface or interface energy.", "known_errors": ["The checks against measurements give mean differences, for r²SCAN+rVV10 unless another method is named. Our marks were set beforehand. A value's is in brackets, and changes between compositions or stresses have to be within 50% of their size, with 80% going the right way.", "The polar phase's lattice constants, against measured ones of HfO2 with Ce, Y or Zr and of ZrO2: 0.6% off on 16 values (mark 1%). This met our marks.", "The HSE06 gap, against a film of Hf0.5Zr0.5O2: 6% too high on 1 value (mark 10%). This met our marks.", "The tetragonal phase's energy over the monoclinic's at 0 K, against the heats of that change in hot HfO2 and ZrO2: 28% too high on 2 values (mark 30%); the change is 98% off. This missed our marks.", "Whether the dopants with which one lab found a high remanent polarisation (Y, La, Sr, Ba, Nd, Sm and Er) favour polar over monoclinic HfO2, at 6.25%, more than those with a low one (Al, Ga, In, Mg, Co and Ni): 42 of 42 pairs go the right way. This met our marks. The order within either group wasn't tested.", "Which way HfO2's phases move with more Y, Sr, Ba, Mg or Ce, against experiment: 5 of 6 go the right way. This met our marks. The wrong one is Mg's.", "Other dopants weren't checked, nor the effects of vacancies or strain.", "VASP's r²SCAN+rVV10 differs by 6% on 23 energies (of 36 meV per formula unit on average).", "In undoped crystals, on 33 energies (of 47 meV per formula unit on average), the differences from the RPA are 6% for r²SCAN+rVV10, 33% for r²SCAN, 13% for PBEsol, 35% for LDA and 50% for HSE06.", "A doped cell's stress-free phases are searched twice, the second time harder. So a lower form may remain.", "Another quasi-random arrangement of the dopants changed 84 energies between phases by 24% on average, and 28 meV per formula unit at most."], "energy_over_the_polar_phase_meV_per_formula_unit": {"monoclinic (P2₁/c)": {"r²SCAN+rVV10": -30.2, "r²SCAN": -45.6, "PBEsol": -48.8, "LDA": -38.0, "HSE06": -57.7, "methods_agree_on_the_sign": "yes"}, "antipolar orthorhombic (Pbca)": {"r²SCAN+rVV10": -4.8, "r²SCAN": 1.9, "PBEsol": -4.1, "LDA": -9.3, "HSE06": 8.0, "methods_agree_on_the_sign": "no"}, "tetragonal (P4₂/nmc)": {"r²SCAN+rVV10": 1.5, "r²SCAN": 5.9, "PBEsol": 3.2, "LDA": -12.6, "HSE06": 5.2, "methods_agree_on_the_sign": "no"}}, "lowest_of_these": {"r²SCAN+rVV10": "monoclinic", "r²SCAN": "monoclinic", "PBEsol": "monoclinic", "LDA": "monoclinic", "HSE06": "monoclinic"}, "r²SCAN+rVV10_over_the_polar_phase_in_two_other_quasi_random_arrangements_searched_once_meV_per_formula_unit": [{"monoclinic": -33.2, "antipolar": -8.3, "tetragonal": -3.3}, {"monoclinic": -30.6, "antipolar": -3.7, "tetragonal": 0.4}], "changes": {"from": "ZrO2, stress-free", "the monoclinic (P2₁/c) phase's energy over the polar phase's, in meV per formula unit": {"r²SCAN+rVV10": 4.0, "r²SCAN": 4.8, "PBEsol": 3.9, "LDA": 1.5, "HSE06": 5.0, "methods_agree_on_the_sign": "too close to tell"}, "the antipolar orthorhombic (Pbca) phase's energy over the polar phase's, in meV per formula unit": {"r²SCAN+rVV10": 9.0, "r²SCAN": 11.9, "PBEsol": 7.1, "LDA": 3.9, "HSE06": 15.4, "methods_agree_on_the_sign": "yes"}, "the tetragonal (P4₂/nmc) phase's energy over the polar phase's, in meV per formula unit": {"r²SCAN+rVV10": -25.3, "r²SCAN": -24.5, "PBEsol": -22.8, "LDA": -22.7, "HSE06": -26.5, "methods_agree_on_the_sign": "yes"}, "the polar phase's gap, in eV": {"r²SCAN+rVV10": -2.37, "r²SCAN": -2.29, "PBEsol": -2.13, "LDA": -2.22, "HSE06": -2.33, "methods_agree_on_the_sign": "yes"}, "the polar phase's last filled and first empty levels, in eV": {"HSE06": [0.08, -2.25]}}, "phases": {"polar orthorhombic (Pca2₁)": {"search": "PET-MAD relaxed 51 starts, of which 51 kept this phase, and r²SCAN+rVV10 refined 2.", "r²SCAN+rVV10": {"a_b_c_A": [5.282, 5.051, 5.078], "volume_per_cation_site_A3": 33.86, "by_element": {"Sc": {"coordination": 6.6, "bond_A": 2.158, "bader_charge_e": 2.14}, "Zr": {"coordination": 6.6, "bond_A": 2.14, "bader_charge_e": 2.69}, "V": {"coordination": 4.8, "bond_A": 1.845, "bader_charge_e": 2.36}, "O": {"coordination": 3.3, "bond_A": 2.125, "bader_charge_e": -1.33}}, "mean_anion_shifts_from_fluorite_A": {"tetragonal_along_a": 0.371, "polar_along_c": 0.264, "antipolar_along_c": 0.271}, "rms_shift_from_the_pure_phase_A": 0.1}, "r²SCAN": {"a_b_c_A": [5.301, 5.062, 5.092]}, "PBEsol": {"a_b_c_A": [5.265, 5.04, 5.065]}, "LDA": {"a_b_c_A": [5.217, 5.005, 5.025]}, "gap_eV": {"r²SCAN+rVV10": 2.03, "r²SCAN": 2.11, "PBEsol": 1.74, "LDA": 1.68, "HSE06": 3.19}}, "monoclinic (P2₁/c)": {"search": "PET-MAD relaxed 51 starts, of which 51 kept this phase, and r²SCAN+rVV10 refined 2.", "r²SCAN+rVV10": {"a_b_c_A": [5.315, 5.125, 5.201], "angles_deg": [90.0, 90.0, 99.1], "volume_per_cation_site_A3": 34.97, "by_element": {"Sc": {"coordination": 6.5, "bond_A": 2.149, "bader_charge_e": 2.13}, "Zr": {"coordination": 6.6, "bond_A": 2.137, "bader_charge_e": 2.68}, "V": {"coordination": 4.4, "bond_A": 1.829, "bader_charge_e": 2.36}, "O": {"coordination": 3.3, "bond_A": 2.123, "bader_charge_e": -1.33}}}, "r²SCAN": {"a_b_c_A": [5.352, 5.148, 5.194], "angles_deg": [90.0, 90.0, 99.2]}, "PBEsol": {"a_b_c_A": [5.307, 5.119, 5.188], "angles_deg": [90.0, 90.0, 99.5]}, "LDA": {"a_b_c_A": [5.232, 5.071, 5.167], "angles_deg": [90.0, 90.0, 99.5]}, "gap_eV": {"r²SCAN+rVV10": 2.06, "r²SCAN": 2.11, "PBEsol": 1.76, "LDA": 1.67, "HSE06": 3.16}, "last_filled_and_first_empty_levels'_shifts_from_the_polar_phase_eV": {"HSE06": [0.04, 0.01]}}, "antipolar orthorhombic (Pbca)": {"search": "PET-MAD relaxed 51 starts, of which 51 kept this phase, and r²SCAN+rVV10 refined 2.", "r²SCAN+rVV10": {"a_b_c_A": [5.248, 5.018, 5.074], "volume_per_cation_site_A3": 33.4, "by_element": {"Sc": {"coordination": 6.8, "bond_A": 2.17, "bader_charge_e": 2.14}, "Zr": {"coordination": 6.8, "bond_A": 2.147, "bader_charge_e": 2.69}, "V": {"coordination": 4.9, "bond_A": 1.898, "bader_charge_e": 2.34}, "O": {"coordination": 3.4, "bond_A": 2.133, "bader_charge_e": -1.33}}}, "r²SCAN": {"a_b_c_A": [5.258, 5.033, 5.09]}, "PBEsol": {"a_b_c_A": [5.236, 5.009, 5.063]}, "LDA": {"a_b_c_A": [5.197, 4.971, 5.02]}, "gap_eV": {"r²SCAN+rVV10": 2.03, "r²SCAN": 2.03, "PBEsol": 1.81, "LDA": 1.81, "HSE06": 3.14}, "last_filled_and_first_empty_levels'_shifts_from_the_polar_phase_eV": {"HSE06": [-0.14, -0.18]}}, "tetragonal (P4₂/nmc)": {"search": "PET-MAD relaxed 51 starts, of which 51 kept this phase, and r²SCAN+rVV10 refined 2.", "r²SCAN+rVV10": {"a_b_c_A": [5.191, 5.081, 5.079], "volume_per_cation_site_A3": 33.49, "by_element": {"Sc": {"coordination": 6.7, "bond_A": 2.176, "bader_charge_e": 2.14}, "Zr": {"coordination": 6.7, "bond_A": 2.152, "bader_charge_e": 2.7}, "V": {"coordination": 4.0, "bond_A": 1.741, "bader_charge_e": 2.32}, "O": {"coordination": 3.2, "bond_A": 2.125, "bader_charge_e": -1.33}}, "rms_shift_from_the_pure_phase_A": 0.14, "share_of_Hf_and_Zr_with_eight_bonds_of_those_that_vacancies_allow": 1}, "r²SCAN": {"a_b_c_A": [5.219, 5.091, 5.089]}, "PBEsol": {"a_b_c_A": [5.168, 5.069, 5.068]}, "LDA": {"a_b_c_A": [5.092, 5.033, 5.033]}, "gap_eV": {"r²SCAN+rVV10": 2.92, "r²SCAN": 2.93, "PBEsol": 2.61, "LDA": 2.61, "HSE06": 4.07}, "last_filled_and_first_empty_levels'_shifts_from_the_polar_phase_eV": {"HSE06": [-0.21, 0.68]}}, "non-polar orthorhombic (Pbcn)": {"search": "PET-MAD relaxed 51 starts, of which 51 kept this phase, and r²SCAN+rVV10 refined 2.", "not_found": "In r²SCAN+rVV10 it relaxed to a structure nearer to the tetragonal phase. It ended 0.14 Å rms from the pure tetragonal phase, with 0 atoms over 0.7 Å from its sites, and 5% of the way to the antipolar phase. That end lies at +1.5 meV per formula unit from the polar phase."}}, "r²SCAN+rVV10_structure_of_the_polar_phase": {"cell_A": [[10.564, 0.0, 0.0], [0.0, 10.102, 0.0], [0.0, 0.0, 10.155]], "fractional_positions": {"Sc": "0.0177 0.0084 0.0001", "Zr": "0.0160 0.0090 0.5001; 0.9828 0.2390 0.2486; 0.9863 0.2398 0.7516; 0.0189 0.5082 0.0051; 0.0084 0.5099 0.5035; 0.9871 0.7464 0.2537; 0.9849 0.7448 0.7552; 0.2329 0.0115 0.2465; 0.2344 0.0031 0.7521; 0.2616 0.2405 0.9917; 0.2662 0.2369 0.5015; 0.2338 0.5089 0.7490; 0.2697 0.7420 0.0009; 0.2608 0.7383 0.4930; 0.5133 0.0105 0.9994; 0.5140 0.0044 0.4987; 0.4914 0.2443 0.2542; 0.4851 0.2425 0.7493; 0.5182 0.5113 0.9961; 0.5155 0.5054 0.4984; 0.4875 0.7439 0.2453; 0.4827 0.7412 0.7442; 0.7368 0.0102 0.2461; 0.7353 0.0095 0.7514; 0.7676 0.2413 0.9984; 0.7664 0.2415 0.5015; 0.7369 0.5098 0.2497; 0.7359 0.5104 0.7508; 0.7697 0.7458 0.9992; 0.7626 0.7441 0.5011", "V": "0.2195 0.4971 0.2636", "O": "0.1362 0.1526 0.1274; 0.1157 0.1461 0.3767; 0.1361 0.1412 0.6255; 0.1190 0.1465 0.8743; 0.0672 0.4148 0.1918; 0.1837 0.4120 0.4181; 0.0687 0.4066 0.6747; 0.1831 0.4102 0.9280; 0.1564 0.6284 0.1401; 0.1072 0.6412 0.3808; 0.1341 0.6436 0.6284; 0.1156 0.6453 0.8832; 0.0708 0.9072 0.1771; 0.1807 0.9078 0.4238; 0.0667 0.9086 0.6767; 0.1839 0.9082 0.9263; 0.3842 0.1263 0.1256; 0.3651 0.1050 0.3748; 0.3853 0.1074 0.6240; 0.3655 0.1078 0.8740; 0.3086 0.3793 0.1897; 0.4319 0.3383 0.4312; 0.3165 0.3416 0.6773; 0.4305 0.3435 0.9292; 0.4059 0.6287 0.1073; 0.3463 0.6005 0.3523; 0.3821 0.6048 0.6136; 0.3658 0.6081 0.8667; 0.3228 0.8529 0.1718; 0.4305 0.8348 0.4275; 0.3165 0.8399 0.6717; 0.4320 0.8467 0.9189; 0.6358 0.1472 0.1255; 0.6151 0.1429 0.3750; 0.6349 0.1434 0.6250; 0.6133 0.1448 0.8754; 0.5642 0.4112 0.1785; 0.6816 0.4058 0.4262; 0.5672 0.4100 0.6778; 0.6850 0.4093 0.9271; 0.6459 0.6426 0.1252; 0.6091 0.6406 0.3743; 0.6336 0.6425 0.6234; 0.6167 0.6477 0.8730; 0.5676 0.9127 0.1763; 0.6806 0.9084 0.4257; 0.5676 0.9085 0.6756; 0.6818 0.9131 0.9311; 0.8843 0.1067 0.1244; 0.8657 0.1073 0.3749; 0.8857 0.1069 0.6248; 0.8637 0.1116 0.8722; 0.8197 0.3444 0.1766; 0.9332 0.3414 0.4289; 0.8187 0.3432 0.6783; 0.9373 0.3425 0.9317; 0.8948 0.6121 0.1280; 0.8597 0.6081 0.3783; 0.8840 0.6089 0.6281; 0.8669 0.6052 0.8781; 0.8179 0.8419 0.1814; 0.9310 0.8424 0.4303; 0.8157 0.8415 0.6798; 0.9313 0.8442 0.9268"}}, "run_times": ["one phase's search with PET-MAD, and its r²SCAN+rVV10 relaxations in our DFT code, 20 runs (96 atoms): 127 to 633 s each on 8 vCPUs (AMD EPYC, AMD EPYC 9755, Intel Xeon).", "tighter r²SCAN+rVV10 relaxations of the phases in our DFT code, 12 runs (96 atoms): 50 to 100 s each on 8 vCPUs (AMD EPYC 9755).", "r²SCAN+rVV10 single points in our DFT code, with a search for lower electronic states and Bader charges (96 atoms): 1,683 s on 8 vCPUs (AMD EPYC 9755).", "the phases, bands and saddle relaxed again in r²SCAN, in our DFT code, with steps from PET-MAD (96 atoms): 1,883 s on 8 vCPUs (AMD EPYC 9755).", "tighter r²SCAN relaxations of the phases in our DFT code (96 atoms): 246 s on 8 vCPUs (AMD EPYC 9755).", "r²SCAN single points in our DFT code, with a search for lower electronic states (96 atoms): 702 s on 8 vCPUs (AMD EPYC 9755).", "the phases, bands and saddle relaxed again in PBEsol, in our DFT code, with steps from PET-MAD (96 atoms): 1,440 s on 8 vCPUs (AMD EPYC 9755).", "tighter PBEsol relaxations of the phases in our DFT code (96 atoms): 159 s on 8 vCPUs (AMD EPYC 9755).", "PBEsol single points in our DFT code, with a search for lower electronic states (96 atoms): 199 s on 8 vCPUs (AMD EPYC 9755).", "the phases, bands and saddle relaxed again in LDA, in our DFT code, with steps from PET-MAD (96 atoms): 1,378 s on 8 vCPUs (Intel Xeon 6975P-C).", "tighter LDA relaxations of the phases in our DFT code (96 atoms): 141 s on 8 vCPUs (Intel Xeon 6975P-C).", "LDA single points in our DFT code, with a search for lower electronic states (96 atoms): 196 s on 8 vCPUs (Intel Xeon 6975P-C).", "HSE06 single points in our DFT code, with a search for lower electronic states (96 atoms): 58 s on one H100.", "r²SCAN+rVV10 single points in our DFT code, with a search for lower electronic states, 2 runs (96 atoms): 190 to 232 s each on 8 vCPUs (AMD EPYC 9755)."]}